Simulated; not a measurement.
{"formula": "Ba3Ag3Au2", "space_group": "Cmcm", "property": "Bader charges", "method": {"name": "r²SCAN, with Bader's analysis of the density", "program": "our DFT code", "known_error": "In our tests on over 100 crystals, our DFT code's and VASP's mean charges of an element differed by 0.01 e in the median, and by about 0.3 e at most, in perchlorates, where our DFT code's match a calculation with all the electrons."}, "notes": ["Sites are numbered by element in the order of the structure's list, and are given only where an element's atoms differ by 0.05 e or more.", "A Bader charge is not an oxidation state: in a salt it's usually smaller, and in an alloy it also counts how the atoms share the space.", "Our own script averages the atoms' charges, and gives any maximum of the density on a bond between two like atoms of a non-metal or metalloid to those atoms.", "Electrons between the atoms, as in an electride, count as an atom's unless the density has a maximum there.", "The values leave out spin–orbit coupling."], "structure": {"cell": {"a": 4.779, "b": 11.993, "c": 17.289}, "sites": [["Ba", "4c", 0, 0.1027, 0.25], ["Ba", "8f", 0, 0.374, 0.0899], ["Ag", "4c", 0, 0.81, 0.25], ["Ag", "8f", 0, 0.087, 0.0519], ["Au", "8f", 0, 0.3305, 0.6155]], "relaxed_in": "r²SCAN", "starting_structure": "a calculated one from the Alexandria database"}, "values": {"mean_charges_e": {"Ba": 1.27, "Ag": -0.62, "Au": -0.98}, "charges_of_unlike_sites_e": {"Ag1": -0.83, "Ag2": -0.51}, "mean_basin_volumes_Å3": {"Ba": 29.6, "Ag": 31.1, "Au": 32.9}}, "ground_state": {"method": "r²SCAN", "program": "our DFT code", "energy_above_hull_meV_per_atom": 16, "magnetic_order": "none"}, "run_times": {"this_property": ["Our DFT code, r²SCAN single point with Bader charges (16 atoms, 216 k-points): 34 s on 16 vCPUs (Intel Xeon)."]}}